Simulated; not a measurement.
{"step": "Al(CH3CH(CH2)CH3)3* + ZrCl4* → Al(CH3CH(CH2)CH3)3Cl* + ZrCl3*", "abbreviations": {"CH3CH(CH2)CH3": "isobutyl, C4H9"}, "face": "D0₂₃-ZrAl₃(110)", "about": "Part of a network of reactions for the thermal atomic layer deposition of ZrAl3 on itself. The slab was cut from the crystal at rev-vdW-DF2's lattice (a = 4.007, c = 17.296 Å), and is 8.6 Å thick, with its lowest 57% of atoms held and Al outermost. In rev-vdW-DF2 it had the lowest surface energy of 26 endings of 5 low-index faces that aren't polar, each in its smallest cell, at chemical potentials midway between those of the film's equilibria with its two neighbouring solids. In rev-vdW-DF2's tests of this slab with Cl, CO and an adatom, a finer k-mesh than the energies' moved an energy of adsorption by up to 0.03 eV (1.9%), a wider cell (where the site was the same) by 0.01 eV (0.7%), and more held layers by 0.05 eV (3.6%), where the percentages are of those energies' mean size. The film is taken to be this form of the crystal, though it may grow in another, or be amorphous.", "method": "Plane-wave PAW DFT in our DFT code. rev-vdW-DF2 made the structures and vibrations, from starts that learned potentials proposed, and r²SCAN+rVV10, optB88-vdW and RPBE are single points on those structures. optB88-vdW is close kin to rev-vdW-DF2, so their agreement shows little, and RPBE has no dispersion, so it binds large fragments too weakly. A star marks what is adsorbed. Each fragment is alone in its cell on a clean face, where a film that grows is crowded and rough. Energies are electronic, with no zero-point energy unless they say so. The slab is Al110Zr30, with its lowest 80 atoms held, in a cell of 2.45 nm² by 30 Å, with a dipole correction. Its k-mesh is 2×2 shifted for structures and 2×2 shifted for energies, which are extrapolated from a Gaussian smearing of 0.2 eV. Each energy had a search for lower electronic states. rev-vdW-DF2's also tested for a magnet, and the other methods have spin only where it found one. Wavenumbers are with the slab held still, so by the reduced mass the stretch of a bond to one of its atoms is too low, by up to about half where that atom is much the lighter. Reactants and products are each at their lowest found, and apart, from runs that aren't among those timed here. For a metal complex that any cycle doses, a whole silane, H2, O2, O3 and N2O, that is only among the forms in which it lands from the gas. Atoms count as bonded within 1.22 times the sum of their covalent radii plus 0.1 Å, and hollows of different stacking aren't told apart.", "search": "The learned potential PET-MAD began 36 scans and 80 guesses with the bonds half made, and refined the lowest, which it also tried at 24 other places. Another learned potential climbed from 32 copies of the lowest tops. DFT tried 3 of the lowest paths, and a lower one may exist. Moves between sites and conformers are taken to be faster than the step. One calculator jumped between all these structures, which is the likely cause of any warning on its trajectory's energy.", "known_errors": ["Against 15 barriers of small molecules on Ru, Rh, Ir and NiAl, derived from measurements (three are those of functionals that match molecular beams, one of them RPBE), the mean absolute error was 0.41 eV (46% of the mean size) in rev-vdW-DF2, 0.50 (55%) in r²SCAN+rVV10, 0.35 (39%) in optB88-vdW and 0.16 (18%) in RPBE. On average rev-vdW-DF2 put the 7 from the gas 0.56 eV (77%) too low, the 5 splittings on the surface 0.29 eV (31%) too low and the 3 recombinations 0.28 eV (22%) too high. In rev-vdW-DF2, 29 differences between them of over 0.2 eV (0.87 on average) were 58% off, and 86% had the right sign. So rev-vdW-DF2 missed our pass mark (0.2 eV and 25%, with differences under 50% off and 85% right in sign). RPBE met it. Trends between faces are barely tested. No measured case had a halogen, a precursor or a large ligand, or was on Mo or a silicide.", "In all 26 whole reactions that were checked against tabulated enthalpies (of metal halides, carbonyls and RuO₄), all four methods put the way from the gaseous precursor to the film too far uphill, by a mean 1.6 to 1.9 eV a molecule (47% to 57% of the mean size). Their spread doesn't show this error, and how it's shared among the steps is unknown.", "A random 162 steps were searched again on PET-MAD alone, about three times as hard and from another seed. In rev-vdW-DF2 its top was over 0.1 eV lower (about 14% of a typical barrier) in 24, and that much higher in 11. Only 10 of the lower ones were converged saddles that lead to the products, and those were at most 0.5 eV lower.", "As a test of the program alone, VASP made r²SCAN+rVV10 single points on the same structures for 1099 steps of smaller fragments without spin. Its barriers differed from our DFT code's by a mean 0.004 eV (0.6% of their mean size), and by at most 0.03."], "outcome": "The top is a saddle that was converged on DFT's forces, with a negative curvature along its mode. DFT relaxations from its two sides gave the structures before and after it. Those could stop at 0.05 eV/Å, so either may be a shelf and no true minimum.", "rates": {"about": "By transition-state theory, at kT/h over the highest in free energy of the top and the two sides, with no tunnelling, diffusion or count of equivalent paths. Where two fragments meet, a constant is per site, and is to be multiplied by both coverages. The adsorbate's atoms vibrate harmonically on a rigid slab, with imaginary modes and those under 50 cm⁻¹ raised to that, which understates the entropy of what is loosely bound.", "°C": [200, 300, 400], "backward": {"rev-vdW-DF2_zero_point_change_to_the_top_eV": -0.02, "rev-vdW-DF2_prefactor_over_the_top_at_300_°C_per_s": "9.0e+12", "log10_rate_constant_per_s": {"rev-vdW-DF2": [2.5, 4.4, 5.7], "r²SCAN+rVV10": [1.6, 3.6, 5.0], "optB88-vdW": [2.8, 4.6, 5.9], "RPBE": [0.5, 2.7, 4.2], "range": [2.3, 1.9, 1.7], "range_without_RPBE": [1.2, 1.0, 0.9]}}}, "in_rev-vdW-DF2": {"apart": {"ZrCl4*": "Zr to 4 Al and 1 Zr; Cl to 1 Al (×4)", "Al(CH3CH(CH2)CH3)3Cl*": "C to 1 Al; Cl to 1 Al", "ZrCl3*": "Zr to 4 Al and 1 Zr; Cl to 1 Al (×3)"}, "along_the_path": {"before": {"eV_against_the_top_on_the_structures_mesh": -0.28, "parting_Zr41–Cl44_Å": 2.71, "forming_Al1–Cl44_Å": 3.96, "bonded": "Al to 1 Al; Zr to 4 Al and 1 Zr; Cl to 1 Al (×2); Cl to 1 Al and 1 Zr"}, "top": {"eV_against_the_top_on_the_structures_mesh": 0.0, "parting_Zr41–Cl44_Å": 3.48, "forming_Al1–Cl44_Å": 3.27, "bonded": "Zr to 5 Al; Cl to 1 Al (×2); Cl to 1 Al and 1 Zr"}, "after": {"eV_against_the_top_on_the_structures_mesh": -0.57, "parting_Zr41–Cl44_Å": 5.03, "forming_Al1–Cl44_Å": 2.47, "bonded": "Zr to 5 Al; Cl to 1 Al (×3)"}}, "at_the_top": {"bonds_to_the_slab_Å": {"Zr41–Al(s)": [2.83, 2.91, 3.01, 3.2, 3.33], "Cl42–Al(s)": [2.44], "Cl44–Al(s)": [2.3], "Cl44–Zr(s)": [2.95], "Cl45–Al(s)": [2.32]}, "own_bonds_Å": {"Al1–C2": 1.98, "C2–C5": 1.54, "C5–C7": 1.53, "C5–C11": 1.53, "Al1–C15": 2.0, "C15–C18": 1.54, "C18–C20": 1.53, "C18–C24": 1.53, "Al1–C28": 1.99, "C28–C31": 1.54, "C31–C33": 1.53, "C31–C37": 1.53, "Zr41–Cl42": 2.51, "Zr41–Cl43": 2.4, "Zr41–Cl45": 2.61}, "bader_charge_e": -1.58, "bader_charges_e": {"Al1": 2.21, "C2": -0.69, "C5": 0.09, "C7": 0.02, "C11": 0.01, "C15": -0.67, "C18": 0.08, "C20": 0.02, "C24": 0.01, "C28": -0.67, "C31": 0.09, "C33": 0.02, "C37": 0.01, "Zr41": 1.54, "Cl42": -0.76, "Cl43": -0.61, "Cl44": -0.83, "Cl45": -0.79}, "work_function_eV": {"clean": 4.21, "with_it": 4.53}, "d_band_centre_of_the_bonded_atoms_when_clean_eV": 1.24, "largest_move_of_a_slab_atom_Å": 0.21, "wavenumbers_cm-1": "15i 21 28 33 36 42 45 53 59 59 65 71 75 78 83 87 91 93 109 111 114 125 142 147 171 180 192 201 209 230 236 243 244 250 255 268 274 278 286 332 339 345 366 380 390 401 419 422 532 556 566 636 657 673 799 803 807 890 893 900 926 927 932 939 940 945 972 982 996 1037 1056 1058 1141 1144 1146 1149 1155 1162 1181 1188 1194 1272 1277 1292 1300 1304 1308 1336 1341 1344 1355 1359 1360 1370 1373 1385 1419 1423 1427 1431 1433 1436 1446 1447 1449 1450 1451 1452 2776 2797 2816 2841 2868 2870 2876 2887 2888 2892 2908 2927 2928 2929 2952 2954 2957 2970 2976 2978 2980 2990 2991 2991 3000 3006 3021", "structure_Å": "Al1 0.00 0.00 3.66; C2 -1.64 0.12 4.76; H3 -2.28 0.96 4.44; H4 -1.29 0.41 5.77; C5 -2.51 -1.15 4.88; H6 -1.88 -1.99 5.23; C7 -3.64 -0.96 5.89; H8 -4.25 -1.87 6.00; H9 -3.24 -0.70 6.88; H10 -4.31 -0.15 5.58; C11 -3.10 -1.56 3.52; H12 -2.30 -1.77 2.78; H13 -3.73 -0.75 3.12; H14 -3.72 -2.46 3.60; C15 0.66 -1.87 3.41; H16 0.18 -2.44 4.23; H17 0.19 -2.32 2.50; C18 2.16 -2.20 3.41; H19 2.62 -1.73 2.51; C20 2.86 -1.65 4.65; H21 2.80 -0.55 4.70; H22 2.41 -2.05 5.56; H23 3.93 -1.92 4.66; C24 2.39 -3.72 3.32; H25 1.88 -4.16 2.45; H26 1.97 -4.21 4.22; H27 3.46 -3.97 3.26; C28 1.25 1.50 3.27; H29 1.79 1.24 2.34; H30 2.03 1.42 4.06; C31 0.81 2.98 3.22; H32 0.19 3.11 2.30; C33 -0.05 3.37 4.42; H34 -1.01 2.82 4.44; H35 -0.29 4.45 4.40; H36 0.48 3.16 5.36; C37 2.02 3.91 3.11; H38 2.63 3.85 4.02; H39 2.65 3.65 2.25; H40 1.70 4.96 2.98; Zr41 -4.71 3.48 1.55; Cl42 -7.11 3.70 2.26; Cl43 -4.43 2.46 3.70; Cl44 -1.97 1.33 1.43; Cl45 -2.51 4.76 2.14; Al(s) -4.84 3.68 -1.36; Al(s) -4.86 1.06 0.09; Al(s) -7.19 2.62 0.07; Al(s) -2.42 4.89 -0.18; Al(s) -4.89 6.29 -0.23; Zr(s) -2.44 2.17 -1.36; Al(s) -2.29 -0.50 0.06"}}, "notes": ["Al(CH3CH(CH2)CH3)3* has no energy, as it relaxed to Al(CH3CH(CH2)CH3)* + 2 CH3CH(CH2)CH3*.", "Whatever has over nine atoms other than H is in a wider cell than the rest. Each energy is taken against its own cell's clean slab."], "run_times": ["a search for a fragment's poses with the learned potential PET-MAD (180 atoms): 4,006 s on 16 vCPUs (Intel Xeon).", "a search for a step's saddles with the learned potential PET-MAD (185 atoms): 7,624 s on 16 vCPUs (Intel Xeon).", "rev-vdW-DF2 search for a saddle and its ends in our DFT code, with the learned potential PET-MAD choosing the steps, 2 runs (185 atoms): 1,821 to 2,183 s each on 16 vCPUs (AMD EPYC).", "rev-vdW-DF2 relaxation of a slab in our DFT code (140 atoms): 65 s on 16 vCPUs (AMD EPYC).", "rev-vdW-DF2 single point on a slab in our DFT code, with a search for lower electronic states, 3 runs (140 to 185 atoms): 97 to 773 s each on 16 vCPUs (AMD EPYC, Intel Xeon).", "r²SCAN+rVV10 single point on a slab in our DFT code, with a search for lower electronic states, 2 runs (140 to 185 atoms): 175 to 274 s each on 16 vCPUs (AMD EPYC).", "optB88-vdW single point on a slab in our DFT code, with a search for lower electronic states, 2 runs (140 to 185 atoms): 56 to 70 s each on 16 vCPUs (AMD EPYC).", "RPBE single point on a slab in our DFT code, with a search for lower electronic states, 2 runs (140 to 185 atoms): 41 to 114 s each on 16 vCPUs (AMD EPYC, Intel Xeon).", "searches for saddles and their ends with a learned potential, and not DFT (185 atoms): 34 s on one shared H100.", "rev-vdW-DF2 force constants of an adsorbate by finite differences in our DFT code, 8 runs (185 atoms): 1,123 to 5,182 s each on 16 vCPUs (AMD EPYC, Intel Xeon)."]}